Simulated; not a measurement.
{"formula": "RhGe2Te2Se2", "space_group": "C2/m", "property": "electric field gradients and quadrupole couplings", "method": {"name": "r²SCAN+rVV10", "program": "dft", "known_error": "In our tests on 74 crystals, 83 quadrupole couplings of various elements lay typically 10% from the measured ones, and within 25% four times in five, though small ones can be far off."}, "notes": ["The gradients are for atoms at rest. Vzz is the tensor's principal value of largest size. A coupling is the size of eQVzz/h, for the isotope's tabulated quadrupole moment Q (Stone, IAEA, INDC(NDS)-0833, 2021).", "Spin–orbit coupling is left out, which can move the gradients at and beside Te. In our tests it moved some heavy elements' by next to nothing, and Bi's in Bi₂Se₃ by over half."], "caution": "Some of these results are doubtful; see the notes after them.", "structure": {"cell": {"a": 11.431, "b": 3.797, "c": 8.654, "beta": 116.2}, "sites": [["Rh", "2a", 0, 0, 0], ["Ge", "4i", 0.2341, 0, 0.1931], ["Te", "4i", 0.4662, 0, 0.1862], ["Se", "4i", 0.1856, 0, 0.6049]], "relaxed_in": "r²SCAN+rVV10", "starting_structure": "a calculated one from the Alexandria database"}, "values": {"sites": {"Rh": {"Vzz_1e21_V_per_m2": 3.92, "asymmetry": 0.08}, "Ge": {"Vzz_1e21_V_per_m2": -11.0, "asymmetry": 0.12, "Vzz_axis": "towards a neighbouring Rh", "isotope": "73Ge", "quadrupole_coupling_size_MHz": 52.3, "highest_NQR_line_MHz": 8.71}, "Te": {"Vzz_1e21_V_per_m2": 24.2, "asymmetry": 0.43}, "Se": {"Vzz_1e21_V_per_m2": -20.8, "asymmetry": 0.46}}}, "ground_state": {"method": "r²SCAN+rVV10", "program": "dft", "energy_above_hull_meV_per_atom": 84, "magnetic_order": "none"}, "notes_on_the_results": {"notes": ["By Löwdin's projections, Ge's p orbital along the axis of Vzz holds 0.92 electrons, and the two across it 0.73 each on average. These counts move charge from anions to cations, so they compare only between sites with like neighbours, and to about 0.03 electron. In our tests an imbalance of under 0.2 electron followed the gradient poorly.", "At Rh, Te and Se, a coarser mesh of k-points may change the gradient by up to a quarter, or by 0.04 × 10²¹ V/m² where it is small."]}, "run_times": {"this_property": ["r²SCAN+rVV10 single point with electric field gradients, 2 runs (7 atoms): 15 s (1,152 k-points) and 22 s (2,400 k-points) on 16 vCPUs (AMD EPYC).", "r²SCAN+rVV10 single point (7 atoms, 525 k-points): 17 s on 16 vCPUs (Intel Xeon).", "Together these used 14 vCPU-minutes."]}}